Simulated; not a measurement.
{"step": "CCCHC(C)O* → CHCC* + CCO*", "face": "η₂-CuAl(001)", "about": "Part of a network of reactions for the thermal atomic layer deposition of CuAl on itself. The slab was cut from the crystal at rev-vdW-DF2's lattice (a = 12.064, b = 4.085, c = 6.914 Å), and is 11.3 Å thick, with its lowest 70% of atoms held and Al and Cu outermost. That cell is monoclinic, with β = 124.9°. In rev-vdW-DF2 it had the lowest surface energy of 43 endings of 6 low-index faces that aren't polar, each in its smallest cell, at chemical potentials midway between those of the film's equilibria with its two neighbouring solids. In rev-vdW-DF2's tests of this slab with Cl, CO and an adatom, a finer k-mesh than the energies' moved an energy of adsorption by up to 0.02 eV (1.6%), a wider cell (where the site was the same) by 0.01 eV (1.1%), and more held layers by 0.05 eV (3.6%), where the percentages are of those energies' mean size. The film is taken to be this form of the crystal, though it may grow in another, or be amorphous.", "method": "Plane-wave PAW DFT in our DFT code. rev-vdW-DF2 made the structures and vibrations, from starts that learned potentials proposed, and r²SCAN+rVV10, optB88-vdW and RPBE are single points on those structures. optB88-vdW is close kin to rev-vdW-DF2, so their agreement shows little, and RPBE has no dispersion, so it binds large fragments too weakly. A star marks what is adsorbed. Each fragment is alone in its cell on a clean face, where a film that grows is crowded and rough. Energies are electronic, with no zero-point energy unless they say so. The slab is Al60Cu55, with its lowest 80 atoms held, in a cell of 1.23 nm² by 27.5 Å, with a dipole correction. Its k-mesh is 2×2 shifted for structures and 3×3 shifted for energies, which are extrapolated from a Gaussian smearing of 0.2 eV. Each energy had a search for lower electronic states. rev-vdW-DF2's also tested for a magnet, and the other methods have spin only where it found one. Wavenumbers are with the slab held still, so by the reduced mass the stretch of a bond to one of its atoms is too low, by up to about half where that atom is much the lighter. Reactants and products are each at their lowest found, and apart, from runs that aren't among those timed here. Atoms count as bonded within 1.22 times the sum of their covalent radii plus 0.1 Å, and hollows of different stacking aren't told apart.", "search": "The learned potential PET-MAD began 18 scans and 40 guesses with the bonds half made, and refined the lowest, which it also tried at 24 other places. Another learned potential climbed from 32 copies of the lowest tops. DFT tried 1 of the lowest paths, and a lower one may exist. Moves between sites and conformers are taken to be faster than the step. One calculator jumped between all these structures, which is the likely cause of any warning on its trajectory's energy.", "known_errors": ["Against 15 barriers of small molecules on Ru, Rh, Ir and NiAl, derived from measurements (three are those of functionals that match molecular beams, one of them RPBE), the mean absolute error was 0.41 eV (46% of the mean size) in rev-vdW-DF2, 0.50 (55%) in r²SCAN+rVV10, 0.35 (39%) in optB88-vdW and 0.16 (18%) in RPBE. On average rev-vdW-DF2 put the 7 from the gas 0.56 eV (77%) too low, the 5 splittings on the surface 0.29 eV (31%) too low and the 3 recombinations 0.28 eV (22%) too high. In rev-vdW-DF2, 29 differences between them of over 0.2 eV (0.87 on average) were 58% off, and 86% had the right sign. So rev-vdW-DF2 missed our pass mark (0.2 eV and 25%, with differences under 50% off and 85% right in sign). RPBE met it. Trends between faces are barely tested. No measured case had a halogen, a precursor or a large ligand, or was on Mo or a silicide.", "A random 162 steps were searched again on PET-MAD alone, about three times as hard and from another seed. In rev-vdW-DF2 its top was over 0.1 eV lower (about 14% of a typical barrier) in 24, and that much higher in 11. Only 10 of the lower ones were converged saddles that lead to the products, and those were at most 0.5 eV lower.", "As a test of the program alone, VASP made r²SCAN+rVV10 single points on the same structures for 1099 steps of smaller fragments without spin. Its barriers differed from our DFT code's by a mean 0.004 eV (0.6% of their mean size), and by at most 0.03."], "outcome": "The top is a saddle that was converged on DFT's forces, with a negative curvature along its mode. DFT relaxations from its two sides gave the structures before and after it. Those could stop at 0.05 eV/Å, so either may be a shelf and no true minimum.", "top_above_the_reactants_eV": {"rev-vdW-DF2": 1.5, "r²SCAN+rVV10": 1.46, "optB88-vdW": 1.5, "RPBE": 1.14, "range": "0.36 eV, 26% of their mean size (0.04 eV without RPBE)"}, "reaction_energy_eV": {"rev-vdW-DF2": 0.82, "r²SCAN+rVV10": 0.83, "optB88-vdW": 0.73, "RPBE": 0.56, "range": "0.27 eV, 37% of their mean size (0.10 eV without RPBE)", "signs": "agree"}, "rates": {"about": "By transition-state theory, at kT/h over the highest in free energy of the top and the two sides, with no tunnelling, diffusion or count of equivalent paths. Where two fragments meet, a constant is per site, and is to be multiplied by both coverages. The adsorbate's atoms vibrate harmonically on a rigid slab, with imaginary modes and those under 50 cm⁻¹ raised to that, which understates the entropy of what is loosely bound.", "°C": [200, 300, 400], "forward": {"rev-vdW-DF2_zero_point_change_to_the_top_eV": -0.08, "rev-vdW-DF2_prefactor_over_the_top_at_300_°C_per_s": "6.2e+13", "log10_rate_constant_per_s": {"rev-vdW-DF2": [-1.4, 1.3, 3.3], "r²SCAN+rVV10": [-1.1, 1.6, 3.5], "optB88-vdW": [-1.4, 1.4, 3.3], "RPBE": [2.5, 4.5, 6.0], "range": [3.9, 3.2, 2.7], "range_without_RPBE": [0.3, 0.3, 0.2]}}, "backward": {"rev-vdW-DF2_zero_point_change_to_the_top_eV": -0.02, "rev-vdW-DF2_prefactor_over_the_top_at_300_°C_per_s": "1.2e+13", "log10_rate_constant_per_s": {"rev-vdW-DF2": [6.1, 7.3, 8.2], "r²SCAN+rVV10": [6.5, 7.6, 8.5], "optB88-vdW": [5.1, 6.5, 7.5], "RPBE": [7.1, 8.2, 8.9], "range": [2.0, 1.7, 1.4], "range_without_RPBE": [1.4, 1.1, 1.0]}}}, "in_rev-vdW-DF2": {"apart": {"CCCHC(C)O*": "C to 2 Al; C to 1 Al (×3); C to 1 Al and 2 Cu; O to 1 Al", "CHCC*": "C to 2 Al; C to 1 Al and 1 Cu", "CCO*": "C to 2 Al; O to 1 Al"}, "along_the_path": {"before": {"eV_against_the_top_on_the_structures_mesh": -0.28, "parting_C3–C5_Å": 1.59, "bonded": "C to 2 Al; C to 1 Al (×2); C to 2 Al and 2 Cu"}, "top": {"eV_against_the_top_on_the_structures_mesh": 0.0, "parting_C3–C5_Å": 2.09, "bonded": "C to 2 Al; C to 1 Al; C to 2 Al and 2 Cu"}, "after": {"eV_against_the_top_on_the_structures_mesh": -0.41, "parting_C3–C5_Å": 3.03, "bonded": "C to 2 Al (×2); C to 1 Al; C to 2 Al and 2 Cu"}}, "at_the_top": {"bonds_to_the_slab_Å": {"C1–Al(s)": [2.01, 2.09], "C3–Al(s)": [2.02], "C6–Al(s)": [1.96, 2.04], "C6–Cu(s)": [2.09, 2.15]}, "own_bonds_Å": {"C1–C2": 1.3, "C2–C3": 1.34, "C3–H4": 1.09, "C5–C6": 1.39, "C5–O7": 1.19}, "bader_charge_e": -3.39, "bader_charges_e": {"C1": -1.02, "C2": -0.4, "C3": -0.54, "H4": 0.08, "C5": 0.95, "C6": -1.35, "O7": -1.09}, "work_function_eV": {"clean": 4.09, "with_it": 4.66}, "d_band_centre_of_the_bonded_atoms_when_clean_eV": -3.45, "largest_move_of_a_slab_atom_Å": 0.62, "wavenumbers_cm-1": "366i 58 130 173 240 312 328 349 387 394 520 570 604 639 717 964 1073 1172 1768 1874 3081", "structure_Å": "C1 0.00 0.00 1.45; C2 0.83 -0.77 2.07; C3 1.78 -1.70 2.30; H4 2.41 -1.74 3.19; C5 0.89 -3.59 2.27; C6 0.89 -3.88 0.92; O7 0.67 -3.94 3.38; Al(s) 1.27 1.05 0.16; Al(s) -1.61 -0.37 0.29; Al(s) 2.03 -2.27 0.38; Al(s) 0.04 -5.39 -0.01; Cu(s) -0.61 -2.87 -0.13; Cu(s) 2.60 -4.80 -0.02"}}, "notes_on_the_results": {"doubts": ["CCCHC(C)O* moves an atom of the slab by 0.79 Å, so it doesn't simply lie on the face as that was cut."]}, "run_times": ["a search for a fragment's poses with the learned potential PET-MAD (122 atoms): 1,358 s on 16 vCPUs (Intel Xeon).", "a search for a step's saddles with the learned potential PET-MAD (122 atoms): 1,878 s on 16 vCPUs (Intel Xeon).", "rev-vdW-DF2 search for a saddle and its ends in our DFT code, with the learned potential PET-MAD choosing the steps (122 atoms): 1,280 s on 16 vCPUs (Intel Xeon).", "rev-vdW-DF2 relaxation of a slab in our DFT code (115 atoms): 109 s on 16 vCPUs (Intel Xeon).", "rev-vdW-DF2 single point on a slab in our DFT code, with a search for lower electronic states, 3 runs (115 to 122 atoms): 61 to 696 s each on 16 vCPUs (AMD EPYC, Intel Xeon).", "r²SCAN+rVV10 single point on a slab in our DFT code, with a search for lower electronic states, 2 runs (115 to 122 atoms): 171 to 652 s each on 16 vCPUs (AMD EPYC, Intel Xeon).", "optB88-vdW single point on a slab in our DFT code, with a search for lower electronic states, 2 runs (115 to 122 atoms): 71 to 266 s each on 16 vCPUs (Intel Xeon).", "RPBE single point on a slab in our DFT code, with a search for lower electronic states, 2 runs (115 to 122 atoms): 43 to 75 s each on 16 vCPUs (AMD EPYC, Intel Xeon).", "searches for saddles and their ends with a learned potential, and not DFT (122 atoms): 20 s on one shared H100.", "rev-vdW-DF2 force constants of an adsorbate by finite differences in our DFT code, 2 runs (122 atoms): 324 to 615 s each on 16 vCPUs (AMD EPYC)."]}